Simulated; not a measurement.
{"formula": "Nb2WMn", "space_group": "P4/mmm", "property": "relaxed structure and formation energy", "method": {"name": "r²SCAN", "program": "dft", "known_error": "On magnetic metals in our tests, it missed measured formation enthalpies by 0.08 eV per atom and volumes by 2% on average. Its competing phases and elements may have used any of our builds. Put on one zero, their energies agreed within 0.13 meV per atom in nine of ten, but about one magnetic run in fifty ended in another state."}, "notes": ["A learned potential took the relaxation's first steps, and DFT finished it. No distortion of lower symmetry was looked for, except any that an order of spins or orbitals brings, so the crystal may be unstable against one.", "The values with spin–orbit coupling rest on a further run, with no atom moved and the spins started along c. All the others leave it out.", "The hull is built from a list of measured and predicted phases of these elements, in the same method. Most of those were relaxed by a learned potential and then loosely by DFT, which in a few left the potential's cell as it was.", "In our tests the cohesive energies of 22 transition metals missed by 0.4 eV per atom on average, and a compound carries its elements' errors in proportion.", "The states at the Fermi level are averaged over about 0.1 eV.", "The formation energy is relative to bcc Nb, bcc W and antiferromagnetic δ-Mn (lower in r²SCAN than its usual form).", "Our list of phases has no other structure of this formula, so none was compared.", "r²SCAN can give a metal moments that are too large, or that the real one lacks, and can choose the wrong order."], "caution": "Some of these results are doubtful; see the notes after them.", "values": {"formation_energy_eV_per_atom": 0.03, "energy_above_hull_meV_per_atom": 73, "cohesive_energy_eV_per_atom": 5.99, "band_gap_eV": 0.0, "states_at_fermi_level_per_eV_per_atom": 0.51, "unenhanced_sommerfeld_coefficient_mJ_per_K2_per_mol_of_atoms": 1.21, "density_g_per_cm3": 10.85, "volume_Å3_per_atom": 16.25, "magnetic_order": "antiferromagnetic", "kind_of_order_is_decided_in_this_method": true, "net_moment_μB_per_formula_unit": 0.0, "formation_energy_with_spin_orbit_eV_per_atom": 0.038, "band_gap_with_spin_orbit_eV": 0.0, "states_at_fermi_level_with_spin_orbit_per_eV_per_atom": 0.53, "dimensions_of_bonding": 3, "is_polar": false, "nearest_neighbours_Å": {"Nb–Mn": 2.76, "Nb–W": 2.77}, "neighbours": {"Nb": "4 Mn at 2.76 Å, 4 W at 2.77 Å and 6 Nb (1 at 3.17, 1 at 3.19 and 4 at 3.20 Å)", "W": "8 Nb at 2.77 Å, 2 Mn at 3.18 Å and 4 W at 3.20 Å", "Mn": "8 Nb at 2.76 Å, 2 W at 3.18 Å and 4 Mn at 3.20 Å"}, "lowest_mixture_of_other_formulas": [{"formula": "NbW", "space_group": "Fd-3m", "share_of_atoms": 0.5, "formation_energy_eV_per_atom": -0.058, "structure_is_from": "OQMD"}, {"formula": "NbMn2", "space_group": "Ama2", "share_of_atoms": 0.375, "formation_energy_eV_per_atom": -0.037}, {"formula": "Nb", "share_of_atoms": 0.125}], "energy_above_that_mixture_meV_per_atom": 73}, "structure": {"cell": {"a": 3.197, "c": 6.359}, "sites": [["Nb", "2g", 0, 0, 0.2505], ["W", "1c", 0.5, 0.5, 0], ["Mn", "1d", 0.5, 0.5, 0.5]], "relaxed_in": "r²SCAN", "before_relaxation": {"source": "a calculated one from the Alexandria database", "space_group": "P4/mmm", "cell": {"a": 3.17, "c": 6.336}, "sites": [["Nb", "2g", 0, 0, 0.2595], ["W", "1c", 0.5, 0.5, 0], ["Mn", "1d", 0.5, 0.5, 0.5]]}}, "notes_on_the_results": {"notes": ["Against the structure on which the magnetic orders were first compared, the lowest one's relaxation strains the crystal by up to 1.4% and shifts atoms by up to 0.06 Å."]}, "run_times": {"relaxation_and_ground_state": ["The learned potential PET-OMat, first guess at the structure, which DFT may not use (4 atoms): 9 s on 4 vCPUs (AMD EPYC).", "r²SCAN single point, 4 runs (4 atoms, spin-polarised): from 10 s (150 k-points) to 14 s (486 k-points, light settings) on 4 vCPUs (AMD EPYC), summing to 47 s.", "r²SCAN relaxation, 2 runs (4 atoms, spin-polarised): 19 s (512 k-points, 7 steps) and 23 s (576 k-points, 5 steps) on 4 vCPUs (AMD EPYC).", "r²SCAN relaxation, 5 runs (spin-polarised): from 13 s (4 atoms, 3,150 k-points, 4 steps) to 29 s (4 atoms, 3,388 k-points, 6 steps) on 16 vCPUs (AMD EPYC), summing to 1.7 min.", "r²SCAN single point, 14 runs: from 6 s (4 atoms, 486 k-points, light settings) to 29 s (8 atoms, 676 k-points, spin-polarised) on 4 vCPUs (AMD EPYC), summing to 3.7 min.", "r²SCAN single point (16 atoms, 128 k-points, spin-polarised, light settings): 16 s on 16 vCPUs (AMD EPYC).", "r²SCAN single point with band energies (8 atoms, 676 k-points, bands at 198 k-points, spin-polarised): 14 s on 16 vCPUs (AMD EPYC).", "r²SCAN single point with density of states (8 atoms, 243 k-points, 1,944-point k-mesh for the density of states, spin-polarised): 11 s on 16 vCPUs (AMD EPYC).", "r²SCAN+SOC single point with density of states (8 atoms, 243 k-points, 1,944-point k-mesh for the density of states): 35 s on 16 vCPUs (AMD EPYC).", "Together these used 68 vCPU-minutes."]}}